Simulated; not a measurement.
{"material": "amorphous Hf₇₇Ge₉Ta₉Si₅ oxide", "family": "optical oxide films and glasses", "design": {"base": "Hf", "second": "Ta", "second_percent": 9, "third": "Si", "third_percent": 5, "fourth": "Ge", "fourth_percent": 9}, "nominal_atomic_percent": {"Ge": 2.96, "Hf": 25.29, "O": 67.16, "Si": 1.64, "Ta": 2.96}, "method": "One cell of this glass, which learned potentials quenched from the melt and DFT then relaxed. One cell's values scatter about the glass's. Springs kept the hot anions from pairing. So fast a quench leaves more disorder than a real glass has, and the composition may really crystallise or unmix. VASP then calculated the cells in r²SCAN+rVV10 at one k-point, without spin. A cell counts as relaxed if no force is over 0.15 eV/Å. A learned potential proposes how the ions follow a strain or a field, and directions in which it slides are pinned. That can leave one cell's modulus a fifth too high. The moduli are Voigt's averages, an upper bound. Neighbours are counted within 1.32 times the cation's usual distance to its three nearest anions, and their means are over the cations. The mean bond length averages each kind of bond's median. The formation energy is from the elements' crystals and molecules, whose runs had their own cutoff and k-meshes, with no correction. The electrons' responses are plain r²SCAN's. The spectrum is of independent electrons on a finer mesh, with the empty bands raised by HSE06's shift. Tauc's line is fitted where α is 30,000 to 200,000 per cm, and no gap is given where it ends well below the cells' lowest transitions. The index is at 633 nm, from ε∞ in a finite field, with that spectrum's dispersion.", "check_against_measurements": {"summary": "Against measurements on dense films and bulk glasses of oxides and oxynitrides, this method's mean error, and its root-mean-square error in a change, were: density 1% low and 5% (45 cases); Young's modulus 18% low and 21% (29 cases); index 1% high and 3% (34 cases); dielectric constant κ 3% low and 37% (76 cases); Tauc gap 13% low and 23% (31 cases, and 1 with no value). Over amorphous materials of all sorts, they were 1% high and 2% for 50 bond lengths, and 1% high and 13% for 53 coordination numbers. No formation energy or thermal conductivity was compared.", "properties": {"density": {"bar": "met", "least_change_taken_as_resolved": "12%"}, "Young's modulus": {"bar": "missed, with an error in a change of 21% (23% among films), against a bar of 11% and 64% for predicting no change", "least_change_taken_as_resolved": "26%"}, "refractive index": {"bar": "missed, with an error in a change of 4.1% among films, against a bar of 3.5% and 19% for predicting no change", "least_change_taken_as_resolved": "7%"}, "dielectric constant κ": {"bar": "missed, with an error in a change of 37% (45% among films), against a bar of 15% and 90% for predicting no change", "least_change_taken_as_resolved": "57%"}, "Tauc gap": {"bar": "missed, with an error in a change of 23%, against a bar of 9% and 39% for predicting no change", "least_change_taken_as_resolved": "26%"}, "mean bond length": {"bar": "missed, with an error in a change of 2.7% among films, against a bar of 2% and 22% for predicting no change", "least_change_taken_as_resolved": "4%"}, "mean coordination number": {"bar": "missed, with an error in a change of 13% (15% among films), against a bar of 10% and 69% for predicting no change", "least_change_taken_as_resolved": "17%"}}}, "atoms_in_the_cell": {"Ge": 3, "Hf": 25, "O": 68, "Si": 1, "Ta": 4}, "density_g_per_cm3": 8.786, "youngs_modulus_gpa": 133.16, "mean_coordination": 6.303, "mean_bond_length_angstrom": 2.071, "formation_energy_ev_per_atom": -3.421, "static_dielectric_constant": 18.378, "refractive_index": 2.08, "tauc_gap_ev": 5.001, "bulk_modulus_gpa": 120.62, "shear_modulus_gpa": 50.592, "electronic_dielectric_constant": 4.198, "hse06_gap_between_levels_at_gamma_ev": 5.007, "failures": [], "structure_from_the_learned_potential": {"cubic_cell_side_angstrom": 10.799, "positions_angstrom": {"Ge": [[0.939, 5.828, 3.064], [3.594, 3.661, 5.356], [6.173, 5.314, 5.508]], "Hf": [[8.406, 1.511, 0.508], [9.888, 10.131, 3.099], [3.135, 7.196, 5.171], [8.83, 7.346, 1.896], [7.079, 7.995, 4.879], [0.834, 2.402, 1.098], [6.118, 4.676, 0.274], [6.291, 8.393, 10.418], [7.248, 3.404, 8.027], [3.972, 1.534, 0.693], [3.469, 9.196, 8.103], [0.464, 3.476, 6.594], [3.682, 1.741, 7.904], [1.039, 10.256, 5.824], [6.315, 10.155, 2.149], [0.782, 0.038, 9.412], [2.275, 10.536, 2.711], [6.372, 0.361, 8.846], [3.464, 7.497, 1.942], [8.596, 4.212, 2.328], [9.798, 5.516, 9.554], [4.627, 0.131, 5.129], [1.86, 4.574, 9.544], [9.139, 8.974, 7.919], [3.43, 4.188, 2.217]], "O": [[1.917, 3.952, 5.317], [9.927, 5.765, 2.776], [1.472, 6.725, 1.592], [2.745, 8.985, 6.16], [7.483, 6.009, 4.535], [9.222, 2.833, 7.236], [2.211, 9.024, 1.196], [2.621, 1.958, 2.243], [4.38, 4.908, 6.397], [2.186, 3.117, 8.072], [6.602, 3.543, 5.778], [0.469, 0.581, 2.213], [7.128, 3.542, 3.335], [3.025, 5.971, 3.402], [2.617, 3.492, 0.263], [10.373, 10.708, 7.699], [6.506, 0.339, 0.327], [0.031, 8.513, 6.487], [8.084, 4.636, 9.431], [8.337, 1.846, 4.865], [8.541, 8.492, 3.595], [7.718, 1.809, 9.384], [5.106, 8.519, 1.302], [7.818, 8.355, 6.572], [5.842, 1.996, 7.686], [9.721, 2.662, 1.878], [0.107, 4.078, 10.568], [7.511, 8.702, 1.198], [3.483, 5.647, 9.261], [5.228, 6.876, 5.048], [1.332, 4.173, 2.536], [7.559, 5.765, 1.407], [3.369, 8.55, 3.605], [4.989, 9.484, 9.423], [2.041, 6.506, 6.83], [3.933, 2.06, 5.941], [6.043, 6.529, 9.808], [5.869, 1.36, 4.199], [7.568, 3.301, 0.782], [2.739, 0.288, 4.614], [5.919, 9.558, 4.18], [9.75, 10.491, 5.111], [4.758, 10.609, 7.124], [10.374, 8.698, 1.72], [4.513, 1.199, 9.602], [2.05, 0.982, 10.712], [4.999, 3.172, 1.195], [0.341, 4.911, 8.058], [9.671, 6.96, 8.041], [0.407, 1.547, 5.992], [4.489, 3.839, 3.9], [4.476, 5.69, 1.249], [10.384, 9.234, 9.838], [1.121, 6.546, 9.86], [8.219, 0.29, 2.257], [7.619, 9.362, 9.233], [2.25, 0.248, 7.814], [10.3, 5.013, 5.703], [4.367, 0.114, 2.099], [0.911, 9.576, 3.933], [6.702, 5.48, 7.241], [4.528, 7.535, 7.571], [10.288, 1.25, 10.509], [5.564, 4.078, 9.194], [0.996, 6.807, 4.565], [7.827, 0.16, 7.225], [9.704, 6.965, 0.113], [1.991, 9.064, 9.48]], "Si": [[6.919, 2.522, 4.523]], "Ta": [[0.759, 8.059, 0.113], [0.222, 6.565, 6.541], [9.208, 1.072, 6.364], [5.011, 5.864, 8.272]]}}, "structure_relaxed_by_dft": {"cubic_cell_side_angstrom": 10.721, "positions_angstrom": {"Ge": [[0.915, 5.834, 3.107], [3.494, 3.637, 5.272], [6.014, 5.019, 5.147]], "Hf": [[8.345, 1.658, 0.595], [9.808, 10.089, 3.109], [3.198, 7.037, 5.295], [8.807, 7.364, 1.851], [7.17, 7.701, 4.833], [0.791, 2.541, 1.165], [6.086, 4.733, 0.157], [6.254, 8.304, 10.437], [7.178, 3.37, 7.877], [4.021, 1.561, 0.683], [3.443, 9.105, 8.07], [0.427, 3.461, 6.508], [3.679, 1.673, 7.725], [1.051, 10.198, 5.745], [6.252, 10.182, 2.233], [0.78, 0.079, 9.43], [2.191, 10.665, 2.603], [6.342, 0.368, 8.877], [3.486, 7.536, 2.078], [8.315, 4.321, 2.497], [9.733, 5.45, 9.51], [4.432, 10.294, 4.999], [1.913, 4.547, 9.401], [9.058, 8.954, 7.935], [3.442, 4.234, 2.162]], "O": [[1.821, 3.955, 5.152], [9.847, 5.766, 2.771], [1.479, 6.765, 1.673], [2.758, 8.95, 6.093], [7.457, 5.596, 4.207], [9.125, 2.821, 7.124], [2.248, 9.002, 1.293], [2.702, 2.124, 2.285], [4.163, 4.959, 6.299], [2.148, 3.063, 7.933], [6.439, 3.308, 5.64], [0.375, 0.792, 2.34], [6.974, 3.076, 3.158], [3.019, 5.965, 3.446], [2.643, 3.487, 0.212], [10.289, 10.694, 7.732], [6.345, 0.523, 0.422], [0.063, 8.502, 6.526], [7.98, 4.661, 9.26], [8.131, 1.587, 4.882], [8.668, 8.313, 3.656], [7.66, 1.848, 9.36], [5.086, 8.527, 1.359], [7.806, 8.167, 6.551], [5.819, 1.906, 7.622], [9.605, 2.88, 1.931], [0.152, 4.016, 10.441], [7.48, 8.756, 1.284], [3.517, 5.659, 9.084], [5.295, 6.683, 4.85], [1.35, 4.223, 2.468], [7.408, 5.885, 1.387], [3.603, 8.543, 3.815], [4.979, 9.353, 9.359], [2.011, 6.531, 6.934], [3.896, 2.076, 5.814], [6.044, 6.535, 9.588], [5.698, 0.977, 4.138], [7.543, 3.484, 0.75], [2.679, 0.34, 4.55], [6.081, 9.247, 4.136], [9.711, 10.351, 5.131], [4.659, 10.477, 7.017], [10.314, 8.755, 1.648], [4.409, 1.155, 9.5], [2.026, 0.901, 0.172], [4.996, 3.259, 1.134], [0.327, 4.88, 7.988], [9.614, 6.933, 8.057], [0.386, 1.531, 5.925], [4.597, 3.999, 3.926], [4.413, 5.777, 1.195], [10.339, 9.18, 9.772], [1.17, 6.465, 9.837], [8.172, 0.366, 2.273], [7.587, 9.317, 9.315], [2.214, 0.201, 7.801], [10.176, 5.029, 5.66], [4.273, 0.124, 2.109], [0.938, 9.531, 3.833], [6.616, 5.328, 6.922], [4.488, 7.498, 7.268], [10.204, 1.306, 10.511], [5.507, 4.069, 9.004], [1.043, 6.799, 4.624], [7.793, 0.044, 7.272], [9.684, 6.926, 0.109], [2.017, 9.003, 9.508]], "Si": [[6.709, 2.191, 4.443]], "Ta": [[0.82, 8.008, 0.142], [0.2, 6.556, 6.557], [9.134, 1.01, 6.363], [5.032, 5.834, 8.05]]}}, "run_times": ["melt and quench on the learned potential PET-MAD-S 1.6 (with VASP's single points, to correct its pressure), 6 runs (97 to 101 atoms): 4,997 to 13,358 s each on 4 vCPUs (AMD EPYC, Intel Xeon).", "r²SCAN+rVV10 relaxation in VASP, 6 runs (97 to 101 atoms): 838 to 4,391 s each on 16 vCPUs (AMD EPYC, Intel Xeon).", "r²SCAN response to a field in VASP, 4 runs (97 to 101 atoms): 1,027 to 2,447 s each on 16 vCPUs (AMD EPYC, Intel Xeon).", "r²SCAN+rVV10 force constants in VASP, 4 runs (97 to 101 atoms): 886 to 1,942 s each on 16 vCPUs (AMD EPYC, Intel Xeon).", "r²SCAN+rVV10 elastic constants in VASP, 6 runs (97 to 101 atoms): 1,751 to 4,437 s each on 16 vCPUs (AMD EPYC).", "HSE06 levels in VASP, 4 runs (97 to 101 atoms): 177 to 385 s each on 16 vCPUs (AMD EPYC, Intel Xeon).", "r²SCAN optical spectrum in VASP, 4 runs (97 to 101 atoms): 836 to 1,036 s each on 16 vCPUs (AMD EPYC, Intel Xeon)."]}